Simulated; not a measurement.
{"series": "Exchange of OtBu in Ta(OtBu)5 with a co-reactant, in the gas", "what_changes": "the co-reactant", "about": "These values are gathered from the members' own records, and the series may have further members that aren't given here. A pair of members is compared in the methods that have both. The methods disagree on it if two put it in opposite orders, each by more than any stated margin, and it's otherwise too close to tell if one is within that margin. Signs are counted likewise. A percentage is null where the mean size is within the margin. Agreement between methods doesn't show that they're right.", "quantities": [{"quantity": "the reaction's enthalpy at 298 K, in kJ/mol", "methods_and_checks": ["Single points, in Gaussian bases, on PBE0-D3(BJ) structures, with shared vibrational and spin–orbit terms. CCSD(T) is in a triple-zeta basis, with MP2's correction to quadruple zeta. A member may never have been made. The check that follows covers only the members that are marked as within it. On 30 measured exchange enthalpies (nearly all the mean, per ligand, of replacing all of a centre's halides, methyls or hydrides with HF or water), ωB97M-V is off by a mean of 5 kJ/mol (11%), and passes the marks that were set beforehand."], "members": [{"member": "HF, which leaves F on the centre and gives H–OtBu", "ωB97M-V": -51.5, "PBE0-D3(BJ)": -52.3, "r²SCAN-D4": -62.4, "ωB97M(2)": -50.7}, {"member": "NH3, which leaves NH2 on the centre and gives H–OtBu", "ωB97M-V": 44.1, "PBE0-D3(BJ)": 40.2, "r²SCAN-D4": 40.8, "ωB97M(2)": 43.9}, {"member": "H2O, which leaves OH on the centre and gives H–OtBu", "ωB97M-V": 8.3, "PBE0-D3(BJ)": 4.9, "r²SCAN-D4": -0.4, "ωB97M(2)": 7.1}, {"member": "H2S, which leaves SH on the centre and gives H–OtBu", "ωB97M-V": 20.8, "PBE0-D3(BJ)": 7.0, "r²SCAN-D4": 12.4, "ωB97M(2)": 14.7}], "agreement": {"margin": 4.0, "all methods": {"on_each_member's_sign": {"agree": 3, "disagree": 0, "too_close_to_tell": 1}, "on_each_pair's_order": {"agree": 5, "disagree": 0, "too_close_to_tell": 1}}, "PBE0-D3(BJ) against ωB97M-V": {"on_each_member's_sign": {"agree": 4, "disagree": 0}, "on_each_pair's_order": {"agree": 5, "disagree": 0, "too_close_to_tell": 1}, "mean_difference": -5.47, "mean_absolute_difference_as_percent_of_the_mean_size": 17.6, "mean_absolute_difference_in_changes_between_members_as_percent_of_their_mean_size": 13.2}, "r²SCAN-D4 against ωB97M-V": {"on_each_member's_sign": {"agree": 3, "disagree": 0, "too_close_to_tell": 1}, "on_each_pair's_order": {"agree": 6, "disagree": 0}, "mean_difference": -7.83, "mean_absolute_difference_as_percent_of_the_mean_size": 25.1, "mean_absolute_difference_in_changes_between_members_as_percent_of_their_mean_size": 7.7}, "ωB97M(2) against ωB97M-V": {"on_each_member's_sign": {"agree": 4, "disagree": 0}, "on_each_pair's_order": {"agree": 6, "disagree": 0}, "mean_difference": -1.68, "mean_absolute_difference_as_percent_of_the_mean_size": 6.7, "mean_absolute_difference_in_changes_between_members_as_percent_of_their_mean_size": 7.3}}}, {"quantity": "the saddle point's enthalpy over the separate reactants at 298 K, in kJ/mol", "methods_and_checks": ["Single points, in Gaussian bases, on PBE0-D3(BJ) structures, with shared vibrational and spin–orbit terms. CCSD(T) is in a triple-zeta basis, with MP2's correction to quadruple zeta. A member may never have been made. The check that follows covers only the members that are marked as within it. A check on 9 measured activation energies (of β-hydride elimination from alkyls of B, Al and Ga, and of the decay of SiH4, Si2H6 and GeH4) missed its marks, as only 5 gave a saddle in PBE0. With ωB97M-V added for such saddles, 9 of the same cases give one, and ωB97M-V is off by a mean of 10 kJ/mol (6.3%), and most on Si2H6, whose saddle lies under its products. Its changes between like molecules are 83% off, and too few are clear for a verdict. Any complex of the two reactants isn't calculated here. Where a Lewis acid meets a base such as NH3 or H2O, the barrier from their complex can be higher by 100 kJ/mol or more."], "members": [{"member": "NH3, which leaves NH2 on the centre and gives H–OtBu", "note": "In enthalpy the saddle lies below the separate products, so parting those takes more than this barrier.", "ωB97M-V": 13.9, "PBE0-D3(BJ)": 10.9, "r²SCAN-D4": 10.7, "ωB97M(2)": 14.9}, {"member": "H2O, which leaves OH on the centre and gives H–OtBu", "note": "The saddle lies below the separate reactants, which first bind to each other. In enthalpy the saddle lies below the separate products, so parting those takes more than this barrier.", "ωB97M-V": -23.9, "PBE0-D3(BJ)": -23.0, "r²SCAN-D4": -30.8, "ωB97M(2)": -22.5}, {"member": "H2S, which leaves SH on the centre and gives H–OtBu", "note": "In enthalpy the saddle lies below the separate products, so parting those takes more than this barrier.", "ωB97M-V": 4.1, "PBE0-D3(BJ)": -5.9, "r²SCAN-D4": -6.6, "ωB97M(2)": 1.4}], "agreement": {"margin": 4.0, "all methods": {"on_each_member's_sign": {"agree": 2, "disagree": 1}, "on_each_pair's_order": {"agree": 3, "disagree": 0}}, "PBE0-D3(BJ) against ωB97M-V": {"on_each_member's_sign": {"agree": 2, "disagree": 1}, "on_each_pair's_order": {"agree": 3, "disagree": 0}, "mean_difference": -4.03, "mean_absolute_difference_as_percent_of_the_mean_size": 33.2, "mean_absolute_difference_in_changes_between_members_as_percent_of_their_mean_size": 28.8}, "r²SCAN-D4 against ωB97M-V": {"on_each_member's_sign": {"agree": 2, "disagree": 1}, "on_each_pair's_order": {"agree": 3, "disagree": 0}, "mean_difference": -6.93, "mean_absolute_difference_as_percent_of_the_mean_size": 49.6, "mean_absolute_difference_in_changes_between_members_as_percent_of_their_mean_size": 19.8}, "ωB97M(2) against ωB97M-V": {"on_each_member's_sign": {"agree": 2, "disagree": 0, "too_close_to_tell": 1}, "on_each_pair's_order": {"agree": 3, "disagree": 0}, "mean_difference": -0.1, "mean_absolute_difference_as_percent_of_the_mean_size": 12.2, "mean_absolute_difference_in_changes_between_members_as_percent_of_their_mean_size": 10.8}}}]}